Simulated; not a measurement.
{"material": "amorphous SiO₂/largely crystalline HfO₂ with an oxide layer of 50% Dy and 50% Ti", "family": "dipole layers between amorphous silica and largely crystalline hafnia", "design": {"dopant": "Dy", "codopant": "Ti", "share": 50}, "added_cations_1e14_per_cm2": {"Dy": 3.63, "Ti": 3.63}, "method": "Learned potentials made this structure. NEP89 quenched the two films, and PET-MAD relaxed them, and then, with every mass set to 25 u, melted the middle of the stack at 5000 K, held it at 3200 K for 4.5 ps, cooled it to 1400 K in 9 ps and then to 100 K, and relaxed it. r²SCAN in our DFT code at 500 eV (PAW, Γ point, dipole correction) then relaxed it for up to 12 steps, towards 0.12 eV/Å. Atoms tagged 0 stayed where the potentials put them, and those tagged 2 moved as one body. The undoped stacks' and crystalline oxides' values were calculated beforehand in our DFT code, with the same PAW files. A threshold shift is the vacuum step of a blank, which is the same stack with a layer of HfO₂, less this stack's. The learned potential is poor for open 4f shells, so it melted Y in place of Dy, and only the DFT relaxation tells the two apart. There Dy is trivalent, with its 4f electrons held in the core, so their levels are left out of the gap.", "check_against_measurements": "This method missed its check: for six elements, differences between mean shifts were 0.32 V off, where 0.25 was allowed and predicting no change gives 0.44. That supports a large change's direction, and not its size. The other quantities are unchecked. Measured with Dy alone, in other stacks: about −0.25 V from a 1 nm cap, of which an unknown share reached the interface (Van Elshocht et al., Journal of Vacuum Science and Technology B 27, 209, 2009). Measured with Ti alone, in other stacks: about +0.25 V for 1 nm of its oxide (Maeng et al., Applied Physics Letters 96, 082905, 2010).", "limits": "There is no silicon channel, gate metal or fixed charge, and the layer was put at the interface by hand. The potentials have no explicit long-range electrostatics. PET-MAD's energies favour large dipoles more than r²SCAN's do, so it probably exaggerates differences between layers. The slab's free faces can set its gap. The melt's height is fixed by an assumed volume for each oxide, which the added thickness mostly repeats.", "note": "This is one small glass. Its step scatters from glass to glass by 0.6 to 1.2 V, depending on the layer, so only the mean of many is a prediction. A state's shares are as our DFT code divides it among the atoms, and another division would give other shares.", "caution": "Some of these results are doubtful; see the notes after them.", "zero_of_the_shifts": "The blank only adds HfO₂ to HfO₂, which should shift nothing, yet its vacuum step lies 0.26 ± 0.05 V from that of the stack with no layer, for an unknown cause. So the zero of these shifts is unsure by about that much, and those from the blank were mostly more negative than the measured ones. This layer's mean shift is negative from the blank and positive from the stack with no layer, so the calculation doesn't show which way it moves a threshold.", "threshold_shift_of_all_cells_V": {"mean": -0.219, "standard_error": 0.068, "cells": 127, "mean_from_the_stack_with_no_layer": 0.053}, "r2SCAN": {"vacuum_step_hafnia_less_silica_eV": -1.281, "slab_gap_eV": 3.04, "highest_filled_state_shares": {"Si": 0.0, "O": 0.96, "Hf": 0.04, "Ti": 0.0, "Dy": 0.0}, "lowest_empty_state_shares": {"Si": 0.0, "O": 0.2, "Hf": 0.03, "Ti": 0.76, "Dy": 0.01}, "threshold_shift_V": -1.024, "largest_force_left_eV_per_angstrom": 0.071, "dopants": {"Dy": {"effective_coordination_number": 6.05, "oxygen_bond_angstrom": 2.284, "share_of_its_oxygens_on_Si": 0.32, "share_of_its_oxygens_on_Hf": 0.64}, "Ti": {"effective_coordination_number": 4.5, "oxygen_bond_angstrom": 1.905, "share_of_its_oxygens_on_Si": 0.42, "share_of_its_oxygens_on_Hf": 0.42}}, "Si_O_Si_bridges": 42, "oxygens_on_one_Si": 12, "O_O_bonds": 0}, "structure_from_the_learned_potentials": {"cell_angstrom": [10.5, 10.5, 29.0], "elements": "Si O Si Si Si O O Si O O Si O O O O O Si O Si O O O O Si O Si Si O O O O Si O O O Si Si Si O O O Si Si Si Si O Si O O O O O O Si O O Si O O O O O O O O O Si O O Si O O Hf Hf O O O O Hf O Hf O O O O O O O Hf O O O O Hf Hf O O O Hf Hf O O Hf Hf O O O Hf O O O O O O O Hf Hf O Hf O O O O O O O O Hf O Hf O Hf Hf O O Hf O Hf O Hf O Hf Hf O O O Ti O O O O O O O O O O Dy Ti Dy Dy O O Dy Ti Ti", "tags": "0001010000011000011101010110001101000011101101101010110000110100111010112122212111221112112122221221222122112211222122111122111212112112212211111111111111111111111111", "positions_angstrom": [[4.517, 4.554, 6.104], [3.075, 4.313, 6.798], [4.161, 9.939, 6.122], [6.255, 5.705, 11.146], [8.043, 7.101, 6.187], [1.807, 1.326, 14.549], [4.951, 3.144, 5.448], [3.866, 0.668, 8.602], [1.1, 3.578, 8.464], [8.564, 9.489, 8.553], [5.426, 1.963, 6.465], [7.024, 9.579, 10.574], [9.635, 0.036, 13.004], [9.339, 2.092, 8.193], [1.422, 2.11, 6.357], [8.844, 5.83, 5.591], [1.598, 0.598, 6.938], [7.792, 8.706, 12.9], [4.741, 0.742, 11.635], [9.058, 0.852, 10.597], [9.036, 8.365, 6.249], [3.476, 1.455, 12.486], [6.899, 2.22, 7.03], [9.094, 4.202, 11.734], [2.257, 0.732, 8.416], [10.359, 6.284, 13.664], [8.565, 9.864, 10.109], [7.51, 6.721, 7.685], [4.508, 1.939, 7.819], [8.569, 0.456, 6.296], [5.191, 9.759, 12.3], [9.371, 8.979, 12.579], [5.689, 4.797, 7.211], [3.24, 5.365, 15.869], [2.621, 10.382, 5.902], [6.006, 6.187, 7.984], [9.541, 4.578, 6.306], [8.461, 1.982, 6.811], [6.069, 7.249, 11.679], [1.332, 6.044, 14.377], [9.52, 8.853, 10.955], [9.264, 9.726, 7.086], [1.966, 0.887, 13.0], [2.893, 5.44, 14.244], [1.624, 3.633, 6.911], [2.16, 9.809, 12.887], [6.595, 9.528, 15.35], [5.227, 0.574, 5.65], [5.898, 5.871, 9.564], [0.638, 4.596, 6.047], [0.854, 1.588, 12.016], [5.017, 7.252, 7.263], [10.327, 7.852, 13.208], [6.514, 8.776, 11.898], [9.304, 4.631, 7.94], [4.519, 5.859, 5.113], [5.155, 7.275, 5.636], [0.322, 10.137, 7.13], [7.752, 5.058, 11.405], [4.257, 0.483, 10.134], [6.736, 7.377, 5.252], [9.196, 6.09, 14.727], [4.384, 8.617, 5.215], [4.37, 9.854, 7.761], [10.131, 5.212, 12.472], [9.787, 3.705, 10.364], [9.74, 1.344, 12.009], [8.979, 3.137, 5.789], [3.83, 6.652, 13.75], [10.008, 3.449, 8.825], [5.275, 4.721, 11.95], [7.085, 5.595, 16.333], [3.639, 2.869, 22.366], [1.799, 6.491, 19.792], [8.882, 1.458, 21.881], [3.641, 1.497, 23.841], [1.892, 3.987, 22.064], [7.159, 0.072, 20.069], [0.14, 2.872, 22.362], [7.115, 2.57, 20.247], [5.435, 1.329, 19.768], [2.155, 10.463, 18.033], [5.387, 1.458, 21.88], [3.637, 6.756, 23.812], [1.709, 2.551, 18.281], [0.142, 7.812, 20.225], [3.657, 0.065, 20.077], [1.894, 9.243, 22.052], [5.334, 6.373, 19.706], [3.503, 2.21, 16.465], [7.139, 4.317, 23.885], [0.101, 5.256, 19.94], [3.636, 4.314, 23.887], [0.142, 8.127, 22.333], [5.387, 5.465, 23.45], [8.888, 3.984, 22.07], [0.139, 0.106, 19.681], [3.645, 9.553, 23.871], [8.892, 0.202, 23.458], [0.182, 9.404, 18.054], [5.387, 3.985, 22.075], [0.141, 4.317, 23.879], [7.142, 8.123, 22.337], [8.682, 6.816, 16.47], [0.138, 6.757, 23.804], [5.385, 6.712, 21.858], [0.271, 0.174, 16.497], [8.952, 6.498, 19.774], [5.396, 9.241, 22.055], [1.892, 6.716, 21.854], [3.208, 8.036, 16.127], [5.278, 7.767, 18.199], [7.136, 1.499, 23.842], [0.144, 9.554, 23.871], [0.141, 1.498, 23.832], [8.792, 1.324, 19.775], [3.643, 8.124, 22.334], [7.136, 6.757, 23.813], [7.08, 4.126, 17.814], [3.637, 7.893, 20.203], [9.129, 5.316, 17.814], [5.496, 2.594, 18.105], [8.883, 6.713, 21.855], [7.146, 9.554, 23.876], [7.192, 5.354, 19.58], [3.537, 5.389, 19.847], [1.9, 7.908, 18.281], [1.891, 5.465, 23.443], [7.191, 8.463, 16.531], [7.137, 2.87, 22.368], [0.077, 2.615, 20.2], [7.109, 9.155, 18.614], [8.889, 5.464, 23.445], [1.612, 5.367, 17.89], [7.112, 7.836, 20.179], [5.394, 0.202, 23.459], [1.895, 1.46, 21.879], [0.078, 3.82, 18.427], [8.892, 9.242, 22.053], [1.895, 0.203, 23.457], [5.24, 2.924, 14.471], [1.938, 1.208, 19.792], [3.692, 9.19, 18.612], [5.256, 5.181, 17.933], [3.018, 4.095, 13.391], [5.342, 0.126, 15.603], [4.642, 3.245, 12.853], [7.838, 10.455, 15.034], [0.206, 7.621, 16.42], [8.934, 7.938, 18.295], [0.259, 2.83, 16.339], [5.411, 10.311, 18.267], [5.757, 8.365, 14.567], [3.65, 2.576, 20.153], [8.658, 0.003, 18.028], [5.728, 1.97, 11.835], [7.063, 2.682, 16.265], [3.656, 8.762, 14.008], [1.835, 6.843, 16.612], [3.552, 3.835, 18.188], [5.18, 6.674, 16.115], [8.823, 2.74, 18.243], [8.993, 2.734, 12.51], [8.893, 1.409, 16.206], [1.594, 1.586, 16.365], [5.301, 1.936, 16.059]]}, "structure_after_r2SCAN": {"cell_angstrom": [10.5, 10.5, 29.0], "elements": "Si O Si Si Si O O Si O O Si O O O O O Si O Si O O O O Si O Si Si O O O O Si O O O Si Si Si O O O Si Si Si Si O Si O O O O O O Si O O Si O O O O O O O O O Si O O Si O O Hf Hf O O O O Hf O Hf O O O O O O O Hf O O O O Hf Hf O O O Hf Hf O O Hf Hf O O O Hf O O O O O O O Hf Hf O Hf O O O O O O O O Hf O Hf O Hf Hf O O Hf O Hf O Hf O Hf Hf O O O Ti O O O O O O O O O O Dy Ti Dy Dy O O Dy Ti Ti", "tags": "0001010000011000011101010110001101000011101101101010110000110100111010112122212111221112112122221221222122112211222122111122111212112112212211111111111111111111111111", "positions_angstrom": [[4.517, 4.554, 6.104], [3.075, 4.313, 6.798], [4.161, 9.939, 6.122], [6.107, 5.659, 11.153], [8.043, 7.101, 6.187], [1.489, 1.222, 14.491], [4.951, 3.144, 5.448], [3.866, 0.668, 8.602], [1.1, 3.578, 8.464], [8.564, 9.489, 8.553], [5.426, 1.963, 6.465], [6.881, 9.454, 10.516], [9.423, 0.034, 13.044], [9.339, 2.092, 8.193], [1.422, 2.11, 6.357], [8.844, 5.83, 5.591], [1.598, 0.598, 6.938], [7.593, 8.684, 12.894], [4.582, 0.722, 11.684], [8.829, 0.818, 10.613], [9.036, 8.365, 6.249], [3.258, 1.403, 12.471], [6.899, 2.22, 7.03], [8.963, 4.178, 11.713], [2.257, 0.732, 8.416], [10.064, 6.259, 13.71], [8.426, 9.81, 10.111], [7.51, 6.721, 7.685], [4.508, 1.939, 7.819], [8.569, 0.456, 6.296], [5.037, 9.732, 12.291], [9.174, 8.969, 12.618], [5.689, 4.797, 7.211], [2.896, 5.247, 15.916], [2.621, 10.382, 5.902], [6.006, 6.187, 7.984], [9.541, 4.578, 6.306], [8.461, 1.982, 6.811], [5.897, 7.194, 11.691], [1.002, 5.979, 14.489], [9.382, 8.84, 11.004], [9.264, 9.726, 7.086], [1.746, 0.812, 12.947], [2.563, 5.364, 14.294], [1.624, 3.633, 6.911], [1.955, 9.739, 12.821], [6.217, 9.442, 15.306], [5.227, 0.574, 5.65], [5.848, 5.854, 9.555], [0.638, 4.596, 6.047], [0.662, 1.506, 11.934], [5.017, 7.252, 7.263], [10.095, 7.836, 13.292], [6.33, 8.728, 11.874], [9.304, 4.631, 7.94], [4.519, 5.859, 5.113], [5.155, 7.275, 5.636], [0.322, 10.137, 7.13], [7.595, 4.997, 11.408], [4.229, 0.514, 10.14], [6.736, 7.377, 5.252], [8.843, 6.042, 14.705], [4.384, 8.617, 5.215], [4.37, 9.854, 7.761], [9.953, 5.209, 12.488], [9.716, 3.716, 10.358], [9.546, 1.308, 12.002], [8.979, 3.137, 5.789], [3.498, 6.603, 13.863], [10.008, 3.449, 8.825], [5.084, 4.696, 11.945], [6.69, 5.505, 16.309], [3.184, 2.724, 22.339], [1.36, 6.362, 19.773], [8.427, 1.313, 21.854], [3.186, 1.352, 23.813], [1.436, 3.842, 22.037], [6.723, -0.049, 20.037], [-0.315, 2.727, 22.334], [6.668, 2.447, 20.21], [4.986, 1.216, 19.735], [1.712, 10.326, 18.029], [4.932, 1.313, 21.853], [3.181, 6.612, 23.784], [1.263, 2.438, 18.236], [-0.303, 7.678, 20.195], [3.221, -0.059, 20.05], [1.439, 9.099, 22.025], [4.902, 6.257, 19.682], [3.093, 2.077, 16.454], [6.684, 4.172, 23.858], [-0.33, 5.121, 19.932], [3.18, 4.17, 23.859], [-0.313, 7.982, 22.305], [4.932, 5.32, 23.423], [8.432, 3.839, 22.042], [-0.304, -0.012, 19.656], [3.19, 9.408, 23.843], [8.437, 0.057, 23.431], [-0.253, 9.309, 18.024], [4.932, 3.84, 22.047], [-0.314, 4.172, 23.852], [6.687, 7.978, 22.309], [8.271, 6.721, 16.457], [-0.317, 6.612, 23.777], [4.93, 6.567, 21.831], [-0.134, 0.089, 16.458], [8.518, 6.374, 19.754], [4.941, 9.096, 22.028], [1.436, 6.572, 21.827], [2.812, 7.97, 16.172], [4.876, 7.663, 18.173], [6.681, 1.354, 23.814], [-0.312, 9.41, 23.843], [-0.314, 1.353, 23.804], [8.354, 1.209, 19.744], [3.188, 7.979, 22.307], [6.681, 6.612, 23.786], [6.652, 4.027, 17.792], [3.212, 7.763, 20.172], [8.717, 5.222, 17.795], [5.056, 2.494, 18.07], [8.428, 6.568, 21.828], [6.691, 9.409, 23.848], [6.764, 5.228, 19.56], [3.095, 5.269, 19.796], [1.472, 7.794, 18.284], [1.436, 5.32, 23.416], [6.799, 8.406, 16.509], [6.681, 2.726, 22.34], [-0.363, 2.487, 20.169], [6.674, 9.043, 18.596], [8.434, 5.32, 23.418], [1.159, 5.268, 17.849], [6.662, 7.706, 20.156], [4.939, 0.058, 23.432], [1.44, 1.316, 21.852], [-0.354, 3.71, 18.414], [8.436, 9.097, 22.026], [1.439, 0.058, 23.429], [4.846, 2.915, 14.53], [1.505, 1.09, 19.758], [3.262, 9.069, 18.586], [4.846, 5.079, 17.908], [2.712, 4.076, 13.363], [4.902, -0.01, 15.512], [4.382, 3.247, 12.87], [7.421, 10.413, 14.988], [-0.213, 7.558, 16.433], [8.486, 7.831, 18.288], [-0.152, 2.738, 16.253], [4.974, 10.22, 18.225], [5.457, 8.242, 14.512], [3.203, 2.456, 20.103], [8.239, -0.094, 17.99], [5.532, 1.962, 11.972], [6.642, 2.561, 16.265], [3.363, 8.739, 14.087], [1.418, 6.762, 16.617], [3.119, 3.737, 18.131], [4.788, 6.585, 16.111], [8.401, 2.638, 18.211], [8.848, 2.719, 12.488], [8.488, 1.325, 16.19], [1.169, 1.498, 16.3], [4.888, 1.818, 16.061]]}, "notes_on_the_results": {"known_limit": "Where our DFT code holds a lanthanide's 4f shell in the core, it uses pslibrary's PAW files with an added f projector. That projector was set by agreement with VASP, so a repeat in VASP isn't wholly independent. "}, "run_times": ["melt and quench of 2 cells with the learned potential PET-MAD, 64 runs (166 atoms): 2,446 to 5,198 s each on 4 vCPUs (AMD EPYC, Intel Xeon).", "r²SCAN relaxation in our DFT code, 127 runs (166 atoms): 114 to 1,018 s each on 16 vCPUs (AMD EPYC, Intel Xeon).", "HSE06 single point in our DFT code, 4 runs (166 atoms): 541 to 1,932 s each on 16 vCPUs (AMD EPYC, Intel Xeon)."]}